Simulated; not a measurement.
{"formula": "LaRhSn", "space_group": "Pnma", "property": "relaxed structure and formation energy", "method": {"name": "r²SCAN", "program": "dft", "known_error": "On alloys and other crystals with few anions or none in our tests, it missed measured formation enthalpies by 0.05 eV per atom and volumes by 1.5% on average. Its competing phases and elements may have used any of our builds. Put on one zero, their energies agreed within 0.13 meV per atom in nine of ten, but about one magnetic run in fifty ended in another state."}, "notes": ["A learned potential took the relaxation's first steps, and DFT finished it. No distortion of lower symmetry was looked for, except any that an order of spins or orbitals brings, so the crystal may be unstable against one.", "The values with spin–orbit coupling rest on a further run, with no atom moved. All the others leave it out.", "The hull is built from a list of measured and predicted phases of these elements, in the same method. Most of those were relaxed by a learned potential and then loosely by DFT, which in a few left the potential's cell as it was.", "In our tests the cohesive energies of 22 transition metals missed by 0.4 eV per atom on average, and a compound carries its elements' errors in proportion.", "The states at the Fermi level are averaged over about 0.1 eV.", "The formation energy is relative to double hcp La, fcc Rh and grey Sn.", "r²SCAN puts grey tin, the reference for Sn, about 0.1 eV per atom too far below white tin, the metal (against the real difference in Mehl et al., arXiv:2010.07168). So a metal's formation energy can be about 0.1 eV too high for each Sn atom, as our fit to measured intermetallics also finds, with a wide scatter. That changes its energy above the hull only where elemental Sn is a competing phase."], "caution": "Some of these results are doubtful; see the notes after them.", "structure": {"cell": {"a": 7.364, "b": 4.796, "c": 7.898}, "sites": [["La", "4c", 0.0432, 0.25, 0.1764], ["Rh", "4c", 0.2722, 0.25, 0.9055], ["Sn", "4c", 0.1484, 0.25, 0.5767]], "relaxed_in": "r²SCAN", "before_relaxation": {"source": "a calculated one from the Alexandria database", "space_group": "Pnma", "cell": {"a": 7.324, "b": 4.77, "c": 8.043}, "sites": [["La", "4c", 0.0389, 0.25, 0.1785], ["Rh", "4c", 0.268, 0.25, 0.901], ["Sn", "4c", 0.1496, 0.25, 0.5738]]}}, "values": {"formation_energy_eV_per_atom": -0.932, "energy_above_hull_meV_per_atom": 0, "cohesive_energy_eV_per_atom": 5.14, "band_gap_eV": 0.0, "states_at_fermi_level_per_eV_per_atom": 0.29, "unenhanced_sommerfeld_coefficient_mJ_per_K2_per_mol_of_atoms": 0.68, "density_g_per_cm3": 8.58, "volume_Å3_per_atom": 23.25, "magnetic_order": "none", "formation_energy_with_spin_orbit_eV_per_atom": -0.931, "band_gap_with_spin_orbit_eV": 0.0, "states_at_fermi_level_with_spin_orbit_per_eV_per_atom": 0.29, "dimensions_of_bonding": 3, "is_polar": false, "nearest_neighbours_Å": {"La–Rh": 2.72, "Rh–Sn": 2.75}, "neighbours": {"La": "5 Rh (1 at 2.72, 2 at 3.30 and 2 at 3.40 Å), 6 Sn (1 at 3.25, 4 at 3.40 and 1 at 3.53 Å) and 4 La (2 at 3.73 and 2 at 3.86 Å) [1 more Rh at 3.86 Å]", "Rh": "5 La (1 at 2.72, 2 at 3.30 and 2 at 3.40 Å) and 4 Sn (1 at 2.75, 1 at 2.77 and 2 at 2.81 Å)", "Sn": "4 Rh (1 at 2.75, 1 at 2.77 and 2 at 2.81 Å), 6 La (1 at 3.25, 4 at 3.40 and 1 at 3.53 Å) and 2 Sn at 3.46 Å"}, "lowest_mixture_of_other_formulas": [{"formula": "La3Rh2Sn2", "space_group": "Pbcm", "share_of_atoms": 0.583, "formation_energy_eV_per_atom": -0.928, "structure_is_by_analogy": true}, {"formula": "LaRh2Sn2", "space_group": "P4/nmm", "share_of_atoms": 0.417, "formation_energy_eV_per_atom": -0.813, "structure_is_from": "OQMD"}], "energy_above_that_mixture_meV_per_atom": -52}, "measured": ["Measured on LaSnRh (P-62m): Sommerfeld coefficient 3.72 mJ/(K² mol of atoms) (from the heat capacity, on a single crystal).", "Measured on LaRhSn (ZrNiAl type, P-62m): band gap 0 eV (a metal, no gap).", "Measured on LaSnRh (P-62m): band gap 0 eV (a metal, no gap)."], "notes_on_the_results": {"notes": ["Another structure of this formula, one from the Materials Project in space group P-62m, lies 4 meV per atom below the crystal, which counts as a tie, and has nearly the same volume.", "No lower state came from starting with parallel spins.", "Its electrons could fill whole bands, but these overlap the next by at least 0.87 eV."]}, "run_times": {"relaxation_and_ground_state": ["The learned potential PET-MAD, first guess at the structure, which DFT may not use (12 atoms): 11 s on 4 vCPUs (AMD EPYC).", "r²SCAN single point, 4 runs (12 atoms): from 14 s (45 k-points, spin-polarised) to 36 s (128 k-points, spin-polarised, light settings) on 4 vCPUs, summing to 89 s.", "r²SCAN single point (12 atoms, 320 k-points): 14 s on 16 vCPUs (AMD EPYC).", "r²SCAN relaxation (12 atoms, 144 k-points, 6 steps): 16 s on 16 vCPUs (AMD EPYC).", "r²SCAN single point with band energies (12 atoms, 168 k-points, bands at 170 k-points): 18 s on 16 vCPUs (AMD EPYC).", "r²SCAN single point with density of states (12 atoms, 64 k-points, 512-point k-mesh for the density of states): 20 s on 16 vCPUs (AMD EPYC).", "r²SCAN+SOC single point with density of states (12 atoms, 64 k-points, 512-point k-mesh for the density of states): 40 s on 16 vCPUs (AMD EPYC).", "Together these used 35 vCPU-minutes."]}}